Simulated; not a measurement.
{"step": "AlH2(CH3)* → AlH2* + CH3*", "face": "NiAl(100)", "about": "Part of a network of reactions for the thermal atomic layer deposition of NiAl on itself. The slab was cut from the crystal at rev-vdW-DF2's lattice (a = 2.881 Å), and is 8.6 Å thick, with its lowest 57% of atoms held and Al outermost. In rev-vdW-DF2 its surface energy is 26% above that of the lowest face that was tried, (110), at chemical potentials midway between those of the film's equilibria with its two neighbouring solids. In rev-vdW-DF2's tests of this slab with Cl, CO and an adatom, a finer k-mesh than the energies' moved an energy of adsorption by up to 0.02 eV (1.4%), a wider cell (where the site was the same) by 0.007 eV (0.4%), and more held layers by 0.03 eV (1.9%), where the percentages are of those energies' mean size.", "method": "Plane-wave PAW DFT in our DFT code. rev-vdW-DF2 made the structures and vibrations, from starts that learned potentials proposed, and r²SCAN+rVV10, optB88-vdW and RPBE are single points on those structures. optB88-vdW is close kin to rev-vdW-DF2, so their agreement shows little, and RPBE has no dispersion, so it binds large fragments too weakly. A star marks what is adsorbed. Each fragment is alone in its cell on a clean face, where a film that grows is crowded and rough. Energies are electronic, with no zero-point energy unless they say so. The slab is Al48Ni36, with its lowest 48 atoms held, in a cell of 1.00 nm² by 25 Å, with a dipole correction. Its k-mesh is 2×2 shifted for structures and 3×3 shifted for energies, which are extrapolated from a Gaussian smearing of 0.2 eV. Each energy had a search for lower electronic states. rev-vdW-DF2's also tested for a magnet, and the other methods have spin only where it found one. Wavenumbers are with the slab held still, so by the reduced mass the stretch of a bond to one of its atoms is too low, by up to about half where that atom is much the lighter. Reactants and products are each at their lowest found, and apart, from runs that aren't among those timed here. Free molecules and solids were relaxed in rev-vdW-DF2 too, in cells and meshes of their own, and each method has one cutoff for them and the slab. Atoms count as bonded within 1.22 times the sum of their covalent radii plus 0.1 Å, and hollows of different stacking aren't told apart.", "search": "The learned potential PET-MAD began 18 scans and 40 guesses with the bonds half made, and refined the lowest, which it also tried at 24 other places. Another learned potential climbed from 32 copies of the lowest tops. DFT tried 2 of the lowest paths, and a lower one may exist. Moves between sites and conformers are taken to be faster than the step. One calculator jumped between all these structures, which is the likely cause of any warning on its trajectory's energy.", "known_errors": ["Against 15 barriers of small molecules on Ru, Rh, Ir and NiAl, derived from measurements (three are those of functionals that match molecular beams, one of them RPBE), the mean absolute error was 0.41 eV (46% of the mean size) in rev-vdW-DF2, 0.50 (55%) in r²SCAN+rVV10, 0.35 (39%) in optB88-vdW and 0.16 (18%) in RPBE. On average rev-vdW-DF2 put the 7 from the gas 0.56 eV (77%) too low, the 5 splittings on the surface 0.29 eV (31%) too low and the 3 recombinations 0.28 eV (22%) too high. In rev-vdW-DF2, 29 differences between them of over 0.2 eV (0.87 on average) were 58% off, and 86% had the right sign. So rev-vdW-DF2 missed our pass mark (0.2 eV and 25%, with differences under 50% off and 85% right in sign). RPBE met it. Trends between faces are barely tested. No measured case had a halogen, a precursor or a large ligand, or was on Mo or a silicide.", "In all 26 whole reactions that were checked against tabulated enthalpies (of metal halides, carbonyls and RuO₄), all four methods put the way from the gaseous precursor to the film too far uphill, by a mean 1.6 to 1.9 eV a molecule (47% to 57% of the mean size). Their spread doesn't show this error, and how it's shared among the steps is unknown.", "A random 162 steps were searched again on PET-MAD alone, about three times as hard and from another seed. In rev-vdW-DF2 its top was over 0.1 eV lower (about 14% of a typical barrier) in 24, and that much higher in 11. Only 10 of the lower ones were converged saddles that lead to the products, and those were at most 0.5 eV lower.", "As a test of the program alone, VASP made r²SCAN+rVV10 single points on the same structures for 1099 steps of smaller fragments without spin. Its barriers differed from our DFT code's by a mean 0.004 eV (0.6% of their mean size), and by at most 0.03."], "outcome": "In DFT a rough band between a minimum of the reactants and one of the products showed no saddle above both, so the top is the highest minimum on it.", "top_above_the_reactants_eV": {"rev-vdW-DF2": 0.62, "r²SCAN+rVV10": 0.65, "optB88-vdW": 0.64, "RPBE": 0.77, "range": "0.15 eV, 22% of their mean size (0.03 eV without RPBE)"}, "top_above_the_free_molecule_eV": {"rev-vdW-DF2": -2.14, "r²SCAN+rVV10": -2.41, "optB88-vdW": -2.1, "RPBE": -1.52, "range": "0.89 eV, 44% of their mean size (0.31 eV without RPBE)", "signs": "agree"}, "reaction_energy_eV": {"rev-vdW-DF2": -0.07, "r²SCAN+rVV10": -0.02, "optB88-vdW": -0.1, "RPBE": -0.03, "range": "0.08 eV, of values near zero (0.08 eV without RPBE)", "signs": "too near zero to tell"}, "rates": {"about": "By transition-state theory, at kT/h over the highest in free energy of the top and the two sides, with no tunnelling, diffusion or count of equivalent paths. Where two fragments meet, a constant is per site, and is to be multiplied by both coverages. The adsorbate's atoms vibrate harmonically on a rigid slab, with imaginary modes and those under 50 cm⁻¹ raised to that, which understates the entropy of what is loosely bound.", "°C": [200, 300, 400], "forward": {"rev-vdW-DF2_zero_point_change_to_the_top_eV": -0.02, "rev-vdW-DF2_prefactor_over_the_top_at_300_°C_per_s": "3.4e+12", "log10_rate_constant_per_s": {"rev-vdW-DF2": [6.1, 7.3, 8.2], "r²SCAN+rVV10": [5.8, 7.0, 7.9], "optB88-vdW": [5.9, 7.2, 8.0], "RPBE": [4.5, 6.0, 7.0], "range": [1.6, 1.3, 1.2], "range_without_RPBE": [0.3, 0.3, 0.3]}}, "backward": {"rev-vdW-DF2_zero_point_change_to_the_top_eV": 0.01, "rev-vdW-DF2_prefactor_over_the_top_at_300_°C_per_s": "3.3e+12", "log10_rate_constant_per_s": {"rev-vdW-DF2": [5.0, 6.4, 7.3], "r²SCAN+rVV10": [5.2, 6.5, 7.5], "optB88-vdW": [4.5, 5.9, 7.0], "RPBE": [3.8, 5.4, 6.5], "range": [1.4, 1.1, 1.0], "range_without_RPBE": [0.7, 0.6, 0.5]}}, "from_the_gas": {"about": "Of an ideal gas that is trapped at every collision, and then either leaves or takes this step, on 15 sites a nm².", "collisions_per_site_and_s_at_10_Pa": [12000.0, 11000.0, 10000.0], "log10_chance_per_collision": {"rev-vdW-DF2": [0.0, 0.0, 0.0], "r²SCAN+rVV10": [0.0, 0.0, 0.0], "optB88-vdW": [0.0, 0.0, 0.0], "RPBE": [0.0, 0.0, 0.0], "range": [0.0, 0.0, 0.0], "range_without_RPBE": [0.0, 0.0, 0.0]}}}, "in_rev-vdW-DF2": {"apart": {"AlH2(CH3)*": "Al to 4 Al; H to 1 Al (×2)", "AlH2*": "Al to 4 Al; H to 1 Al", "CH3*": "C to 1 Al"}, "along_the_path": {"before": {"eV_against_the_top_on_the_structures_mesh": 0.0, "parting_Al1–C2_Å": 2.26, "bonded": "Al to 4 Al; C to 1 Al; H to 1 Al"}, "top": {"eV_against_the_top_on_the_structures_mesh": 0.0, "parting_Al1–C2_Å": 2.26, "bonded": "Al to 4 Al; C to 1 Al; H to 1 Al"}, "after": {"eV_against_the_top_on_the_structures_mesh": -0.07, "parting_Al1–C2_Å": 3.07, "bonded": "Al to 3 Al; C to 1 Al; H to 1 Al"}}, "at_the_top": {"bonds_to_the_slab_Å": {"Al1–Al(s)": [2.75, 2.76, 2.86, 2.88], "C2–Al(s)": [2.12], "H6–Al(s)": [1.69]}, "own_bonds_Å": {"Al1–C2": 2.26, "C2–H3": 1.1, "C2–H4": 1.11, "C2–H5": 1.1, "Al1–H6": 1.81, "Al1–H7": 1.59}, "bader_charge_e": -1.0, "bader_charges_e": {"Al1": 1.35, "C2": -0.91, "H3": 0.03, "H4": 0.03, "H5": 0.03, "H6": -0.84, "H7": -0.69}, "work_function_eV": {"clean": 4.22, "with_it": 4.36}, "largest_move_of_a_slab_atom_Å": 0.11, "wavenumbers_cm-1": "107 113 134 153 185 213 371 442 497 573 620 658 990 1193 1373 1378 1502 1837 2876 2944 3001", "structure_Å": "Al1 0.00 0.00 1.97; C2 -2.20 -0.48 2.23; H3 -1.83 -1.31 2.85; H4 -3.25 -0.76 2.04; H5 -2.26 0.44 2.83; H6 0.27 -1.77 1.67; H7 0.29 0.07 3.54; Al(s) -2.12 -0.44 0.10; Al(s) 0.30 -2.09 0.00; Al(s) -0.46 1.92 0.05; Al(s) 1.88 0.38 0.00"}}, "notes": ["Another path has a saddle in rev-vdW-DF2, at +0.13 eV from this top.", "No barrier was sought between the gas and its adsorbed state."], "run_times": ["a search for a fragment's poses with the learned potential PET-MAD (91 atoms): 275 s on 16 vCPUs (AMD EPYC).", "a search for a step's saddles with the learned potential PET-MAD (91 atoms): 945 s on 16 vCPUs (AMD EPYC).", "rev-vdW-DF2 search for a saddle and its ends in our DFT code, with the learned potential PET-MAD choosing the steps (91 atoms): 1,217 s on 16 vCPUs (Intel Xeon).", "rev-vdW-DF2 relaxation of a slab in our DFT code (84 atoms): 53 s on 16 vCPUs (Intel Xeon).", "rev-vdW-DF2 single point on a slab in our DFT code, with a search for lower electronic states, 3 runs (84 to 91 atoms): 25 to 516 s each on 16 vCPUs (AMD EPYC, Intel Xeon).", "r²SCAN+rVV10 single point on a slab in our DFT code, with a search for lower electronic states, 2 runs (84 to 91 atoms): 145 to 214 s each on 16 vCPUs (AMD EPYC, Intel Xeon).", "optB88-vdW single point on a slab in our DFT code, with a search for lower electronic states, 2 runs (84 to 91 atoms): 37 to 96 s each on 16 vCPUs (AMD EPYC, Intel Xeon).", "RPBE single point on a slab in our DFT code, with a search for lower electronic states, 2 runs (84 to 91 atoms): 37 to 58 s each on 16 vCPUs (AMD EPYC, Intel Xeon).", "searches for saddles and their ends with a learned potential, and not DFT (91 atoms): 19 s on one shared H100.", "rev-vdW-DF2 force constants of an adsorbate by finite differences in our DFT code, 2 runs (91 atoms): 415 to 660 s each on 16 vCPUs (AMD EPYC, Intel Xeon)."]}